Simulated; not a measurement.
{"formula": "Mn2Rh2O7", "space_group": "Fd-3m", "property": "band gap", "method": {"name": "HSE06, without phonons or spin–orbit coupling", "program": "dft", "known_error": "In our tests HSE06 and r²SCAN disagreed on which magnets are half-metals, as on Co₂MnSi and Co₂FeSi, and we have no test of one spin's gap against measurement."}, "notes": ["HSE06 exaggerates a metal's splitting of the spins, and can make a half-metal of one that really has no such gap, or no moments.", "The calculation keeps the crystal's symmetry, so it could miss a gap that needs orbitals or charges to order, or atoms to pair.", "Spin–orbit coupling, which is left out, can open a gap in a partly filled 4d or 5d shell.", "An atomic sphere holds only a third to three quarters of a 4d or 5d ion's spin.", "The remaining notes are on the crystal's structure and ground state.", "r²SCAN+U can choose the wrong magnetic order, or give one to a crystal that really has none."], "caution": "The crystal's structure or ground state is in some doubt; see the notes after the results.", "structure": {"origin_choice": 2, "cell": {"a": 9.756}, "sites": [["Mn", "16c", 0, 0, 0], ["Rh", "16d", 0.5, 0.5, 0.5], ["O", "8a", 0.125, 0.125, 0.125], ["O", "48f", 0.4092, 0.125, 0.125]], "relaxed_in": "r²SCAN+U (U = 1.7 eV on Mn)", "starting_structure": "a calculated one from the Alexandria database"}, "values": {"band_gap_eV": 0.0, "gap_of_one_spin_eV": 4.15, "sizes_of_the_largest_moments_within_atomic_spheres_μB": {"Mn": 3.97, "Rh": 0.63, "O": 0.2}}, "ground_state": {"method": "r²SCAN+U", "program": "dft", "energy_above_hull_meV_per_atom": 152, "band_gap_eV": 0.0, "magnetic_order": "ferrimagnetic"}, "notes_on_the_results": {"notes": ["It is a half-metal in HSE06: the minority spin has a gap of 4.15 eV, with the Fermi level about 1.2 eV above the gap's lower edge.", "In r²SCAN+U it is a half-metal too.", "The remaining notes are on the crystal's structure and ground state.", "The crystal comes out as a metal with its U, which suits insulators: a U favours moments, and an order of charges or orbitals that would open a gap can be missed.", "The ground state leaves out spin–orbit coupling, which is strong on Rh, and can change or remove the moments, and with them the order and any gap."]}, "run_times": {"this_property": ["HSE06 single point with band energies, 2 runs (22 atoms, 4×4×4 k-mesh, bands at 6 k-points, spin-polarised): 73 s to 1.7 min each on 16 vCPUs (AMD EPYC).", "PBEsol+U single point, 4 runs (22 atoms, 16 k-points, spin-polarised): 7 to 11 s each on 4 vCPUs (AMD EPYC), summing to 37 s.", "PBEsol+U search for the lowest filling of the orbitals (22 atoms, 16 k-points, spin-polarised, light settings): 13 s on 4 vCPUs (AMD EPYC).", "Together these used 50 vCPU-minutes."]}}